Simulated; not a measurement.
{"molecule": "MoH2", "what": "The cross section and rate for the ionisation of molybdenum dihydride by electrons, with its polarisability, in the gas", "formula": "H2Mo", "about": "Each species is calculated as one molecule in vacuum, in its lowest form found. Molecules are chosen to fill series, and some have never been made.", "series": ["The ions of MH2, in the gas", "The ions of MoHX, in the gas", "The ions of MoX2, in the gas", "The ions of MoOₙH2, in the gas", "The ions of Mo(NtBu)ₙH2, in the gas", "The ions of MoCpₙH2, in the gas", "The ions of MoCp₂₋ₙHₙ, in the gas", "The ions of Mo(EtCp)ₙH2, in the gas", "The ions of Mo(EtCp)₂₋ₙHₙ, in the gas", "The ions of Mo(iPrCp)ₙH2, in the gas", "The ions of Mo(iPrCp)₂₋ₙHₙ, in the gas", "The ions of MoHₙ, in the gas", "The ions of MoH2Fₙ, in the gas", "The ions of MoH₂₋ₙFₙ, in the gas", "The ions of MoH2Clₙ, in the gas", "The ions of MoH₂₋ₙClₙ, in the gas"], "method": {"structure": "The lowest form found of the neutral, a quintet, from starts that the learned potential OrbMol-v2 proposed. It was relaxed in ωB97X-D3(BJ), in PySCF.", "cross_section": "The binary-encounter-Bethe (BEB) model of Kim and Rudd (Phys. Rev. A 50, 3954), a formula with no fitted constant, on the binding and kinetic energies of Hartree–Fock orbitals from PySCF 2.15.1. Those are in def2-TZVP. The level with the largest share (93%) of the orbital that ωB97X-D3(BJ)'s ion lacks is moved to ωB97M-V's vertical ionisation energy, as is any that lies above that, and the others keep Hartree–Fock's energies, which are often too deep. The rates depend strongly on those levels, so they're rougher than the peak. It's the total over all the ions that a collision gives, but leaves out excitation followed by autoionisation. Orbitals of like energies are listed together. Atoms beyond Ne have that basis uncontracted, and SBKJC core potentials, after Huo and Kim (Chem. Phys. Lett. 319, 576). Ionisation from those cores is left out.", "on_G₀W₀'s_levels": "The same sum, on ωB97X-D3(BJ)'s orbitals in that basis, with their binding energies from PySCF's G₀W₀ (density-fitted, by analytic continuation), and with no level moved. Each estimates a band of the photoelectron spectrum, without spin–orbit coupling, though beyond about 20 eV a real band often breaks up into satellites. Levels that DFT puts deeper than 40 eV only keep DFT's energies, and are marked so. A level's make-up is Löwdin's, in the free atoms' orbitals. Each spin has levels of its own, which only roughly stand for the ion's multiplets.", "dipole_and_polarisability": "ωB97M-V without its VV10 term, in PySCF, with all electrons in x2c-TZVPPall and diffuse functions. The polarisability is the electronic part alone, from the dipole in small static fields."}, "checks_against_measurements": ["On 1 measured peak cross section of a transition metal's compound, BEB on Hartree–Fock's levels is off by 0.30 Å² (2.0%), but that is too few to judge. BEB on G₀W₀'s levels is off by 9.7%.", "The rates, and the cross sections away from the peak, aren't checked.", "On 23 measured first photoelectron bands of transition metals' compounds (mostly closed shells), G₀W₀ is off by a mean of 0.25 eV (2.6%) and at most 0.7 eV, which passes the limit of 5% that was set beforehand. Their deeper levels aren't checked.", "On 16 measured polarisabilities (of hydrides, halides, three metallocenes and OsO4), ωB97M-V is off by a mean of 0.31 Å³ (3.6%), which passes the limit of 6% that was set beforehand, as do its trends. It had no case like this one, so this counts as unchecked."], "vertical_ionisation_energy_eV": {"ωB97M-V": 8.18, "PBE0-D3(BJ)": 8.33, "r²SCAN-D4": 8.42, "B2GP-PLYP-D3(BJ)": 8.24, "CCSD(T)": 8.27}, "Hartree–Fock_orbitals_[binding_eV,kinetic_eV,electrons]": [[8.8, 26.6, 1, "moved to the ionisation energy"], [10.7, 52.6, 3], [11.0, 20.4, 1], [11.1, 28.5, 1], [11.4, 15.9, 1], [11.7, 32.3, 1], [45.5, 51.1, 2], [46.2, 50.2, 1], [52.8, 49.3, 3], [77.9, 33.1, 1], [83.2, 32.3, 1]], "BEB_cross_section_Å²": {"10 eV": 0.223, "12 eV": 0.786, "15 eV": 2.14, "20 eV": 3.85, "30 eV": 5.67, "50 eV": 6.69, "70 eV": 6.74, "100 eV": 6.37, "200 eV": 4.91, "500 eV": 2.84, "1000 eV": 1.72}, "its_peak": {"eV": 62, "Å²": 6.77}, "BEB_rate_coefficient_for_Maxwellian_electrons_m³_per_s": {"kT = 2 eV": {"value": 4.2e-16, "with_the_methods'_highest_and_lowest_ionisation_energies": [3.8e-16, 4.2e-16]}, "kT = 3 eV": {"value": 2.8e-15, "with_the_methods'_highest_and_lowest_ionisation_energies": [2.6e-15, 2.8e-15]}, "kT = 5 eV": {"value": 1.5e-14, "with_the_methods'_highest_and_lowest_ionisation_energies": [1.4e-14, 1.5e-14]}, "kT = 10 eV": {"value": 6.1e-14, "with_the_methods'_highest_and_lowest_ionisation_energies": [6e-14, 6.1e-14]}}, "on_G₀W₀'s_levels": {"G₀W₀_levels_[binding_eV,kinetic_eV,electrons,make-up]": [[8.3, 33.7, 1, "56% Mo 4d, 36% Mo 5s"], [8.9, 51.4, 3, "99% Mo 4d"], [10.3, 24.3, 1, "65% H 1s, 33% Mo 4d"], [10.7, 17.1, 1, "65% H 1s, 21% Mo 5s"], [10.9, 29.0, 1, "52% H 1s, 45% Mo 4d"], [11.2, 24.2, 1, "52% H 1s, 31% Mo 4d"], [42.6, 50.5, 3, "99% Mo 4p", "DFT's"], [45.7, 49.9, 3, "99% Mo 4p", "DFT's"], [70.1, 33.2, 1, "99% Mo 4s", "DFT's"], [72.6, 32.9, 1, "99% Mo 4s", "DFT's"]], "BEB_cross_section_Å²": {"10 eV": 0.393, "12 eV": 1.32, "15 eV": 2.85, "20 eV": 4.71, "30 eV": 6.62, "50 eV": 7.67, "70 eV": 7.69, "100 eV": 7.24, "200 eV": 5.55, "500 eV": 3.19, "1000 eV": 1.92}, "its_peak": {"eV": 60, "Å²": 7.75}, "BEB_rate_coefficient_for_Maxwellian_electrons_m³_per_s": {"kT = 2 eV": 6.1e-16, "kT = 3 eV": 3.8e-15, "kT = 5 eV": 1.9e-14, "kT = 10 eV": 7.4e-14}, "agreement": "Its first level, at 8.28 eV, is 1% above ωB97M-V's vertical ionisation energy without its spin–orbit shift. Its peak is 14% above that on Hartree–Fock's levels, and its rate at kT = 3 eV is 38% above theirs."}, "in_ωB97M-V": {"dipole_moment_D": 3.2, "mean_polarisability_Å³": 8.4}, "atoms_in_ωB97X-D3(BJ)_Å": "Mo 0.000 0.000 0.000; H -0.158 -1.690 0.235; H 1.395 0.549 0.831", "run_times": ["ωB97X-D3(BJ) relaxations of a neutral species, with its vibrations, and its single points in four functionals and with spin–orbit coupling, and its ions at that structure, its Hartree–Fock orbitals and its dipole in small fields, in PySCF (3 atoms): 165 s on 4 vCPUs (AMD EPYC).", "ωB97X-D3(BJ) single points of a neutral and its cation, with the neutral's Hartree–Fock orbitals and G0W0 levels, in PySCF (3 atoms): 11 s on 4 vCPUs (Intel Xeon)."]}